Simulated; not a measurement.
{"formula": "Ca3In5Br12", "space_group": "P-62m", "property": "relaxed structure and formation energy", "method": {"name": "r²SCAN+rVV10", "program": "dft"}, "notes": ["A learned potential took the relaxation's first steps, and DFT finished it. No distortion of lower symmetry was looked for, except any that an order of spins or orbitals brings, so the crystal may be unstable against one.", "The hull is built from a list of measured and predicted phases of these elements, in the same method. Most of those were relaxed by a learned potential and then loosely by DFT, which in a few left the potential's cell as it was.", "The states at the Fermi level are averaged over about 0.1 eV.", "A label such as In1 counts that element's sites, in the structure's order.", "The formation energy is relative to fcc Ca, fcc In and solid Br₂.", "Our list of phases has no other structure of this formula, so none was compared."], "caution": "Some of these results are doubtful; see the notes after them.", "values": {"formation_energy_eV_per_atom": -1.431, "energy_above_hull_meV_per_atom": 41, "cohesive_energy_eV_per_atom": 3.31, "band_gap_eV": 0.0, "states_at_fermi_level_per_eV_per_atom": 0.19, "unenhanced_sommerfeld_coefficient_mJ_per_K2_per_mol_of_atoms": 0.45, "density_g_per_cm3": 4.37, "volume_Å3_per_atom": 31.44, "magnetic_order": "none", "dimensions_of_bonding": 3, "is_polar": false, "nearest_neighbours_Å": {"Ca–Br": 2.86, "In–Br": 3.14}, "neighbours": {"Ca": "6 Br (2 at 2.86, 2 at 2.89 and 2 at 2.90 Å) [CaBr₆ octahedron, angles 84 to 96°]", "In1": "9 Br (6 at 3.24 and 3 at 3.79 Å)", "In2": "7 Br (1 at 3.14, 4 at 3.19 and 2 at 3.31 Å)", "Br1": "2 Ca at 2.89 Å (95° apart) and 2 In at 3.31 Å", "Br2": "2 Ca at 2.86 Å and 3 In (1 at 3.14 and 2 at 3.79 Å)", "Br3": "1 Ca at 2.90 Å and 4 In (2 at 3.19 and 2 at 3.24 Å)"}, "lowest_mixture_of_other_formulas": [{"formula": "CaInBr3", "space_group": "Cmcm", "share_of_atoms": 0.75, "formation_energy_eV_per_atom": -1.678, "structure_is_from": "the Materials Project"}, {"formula": "In7Br9", "space_group": "Pa-3", "share_of_atoms": 0.2, "formation_energy_eV_per_atom": -0.812, "structure_is_from": "the Materials Project"}, {"formula": "InBr3", "space_group": "C2/m", "share_of_atoms": 0.05, "formation_energy_eV_per_atom": -1.007, "structure_is_from": "the Materials Project"}], "energy_above_that_mixture_meV_per_atom": 41}, "structure": {"cell": {"a": 13.064, "c": 4.255}, "sites": [["Ca", "3f", 0.3227, 0, 0], ["In", "2d", "1/3", "2/3", 0.5], ["In", "3g", 0.7094, 0, 0.5], ["Br", "3g", 0.1732, 0, 0.5], ["Br", "3g", 0.4689, 0, 0.5], ["Br", "6j", 0.1966, 0.7437, 0]], "relaxed_in": "r²SCAN+rVV10", "before_relaxation": {"source": "a calculated one from the Alexandria database", "space_group": "P-62m", "cell": {"a": 13.291, "c": 4.37}, "sites": [["Ca", "3f", 0.3232, 0, 0], ["In", "2d", "1/3", "2/3", 0.5], ["In", "3g", 0.7079, 0, 0.5], ["Br", "3g", 0.1767, 0, 0.5], ["Br", "3g", 0.4668, 0, 0.5], ["Br", "6j", 0.1962, 0.7456, 0]]}}, "notes_on_the_results": {"notes": ["Through its 6 Br, Ca shares edges with 2 Ca and 8 In, and corners with 2 In. Through its 9 Br, In1 shares faces with 5 In, edges with 6 Ca, and corners with 9 In. Through its 7 Br, In2 shares faces with 2 In, edges with 4 Ca and 2 In, and corners with 2 Ca and 6 In.", "No moments survive from a start with parallel spins.", "In our runs, under 1% of the halogen-rich crystals that began from a measured structure were metals without moments. So the real crystal may distort, split its valences or take moments, and have a gap, though HSE06 seldom opened one in such a metal's own structure."], "on_the_method": {"known_error": "On compounds with a large volume per atom in our tests, it missed measured formation enthalpies by 0.06 eV per atom and volumes by 1.7% on average. Its competing phases and elements may have used any of our builds. Put on one zero, their energies agreed within 0.13 meV per atom in nine of ten, but about one magnetic run in fifty ended in another state."}}, "run_times": {"relaxation_and_ground_state": ["The learned potential PET-MAD, first guess at the structure, which DFT may not use (20 atoms): 13 s on 4 vCPUs (AMD EPYC).", "r²SCAN+rVV10 single point, 2 runs (20 atoms): 28 s (63 k-points, light settings) and 65 s (24 k-points, spin-polarised) on 4 vCPUs (Intel Xeon).", "r²SCAN+rVV10 single point (20 atoms, 63 k-points, spin-polarised, light settings): 12 s on 16 vCPUs (Intel Xeon).", "r²SCAN+rVV10 relaxation, 2 runs (20 atoms): 21 s (192 k-points, 2 steps) and 51 s (81 k-points, 7 steps) on 16 vCPUs (Intel Xeon).", "r²SCAN+rVV10 single point with band energies (20 atoms, 81 k-points, bands at 65 k-points): 46 s on 16 vCPUs (Intel Xeon).", "Together these used 42 vCPU-minutes."]}}